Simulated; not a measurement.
{"formula": "LaAgAl4", "space_group": "C2/m", "property": "electric field gradients and quadrupole couplings", "method": {"name": "r²SCAN", "program": "dft", "known_error": "In our tests on 74 crystals, 83 quadrupole couplings of various elements lay typically 10% from the measured ones, and within 25% four times in five, though small ones can be far off."}, "notes": ["The gradients are for atoms at rest. Vzz is the tensor's principal value of largest size. A coupling is the size of eQVzz/h, for the isotope's tabulated quadrupole moment Q (Stone, IAEA, INDC(NDS)-0833, 2021). A site's number counts its element's sites in the structure's order."], "caution": "Some of these results are doubtful; see the notes after them.", "structure": {"cell": {"a": 10.369, "b": 7.027, "c": 7.186, "beta": 110.33}, "sites": [["La", "4i", 0.1608, 0, 0.7832], ["Ag", "4i", 0.3963, 0, 0.2127], ["Al", "4g", 0, 0.2891, 0], ["Al", "4i", 0.1647, 0, 0.2625], ["Al", "8j", 0.1145, 0.3082, 0.4408]], "relaxed_in": "r²SCAN", "starting_structure": "a calculated one from the Alexandria database"}, "values": {"sites": {"La": {"Vzz_1e21_V_per_m2": -3.51, "asymmetry": 0.78, "isotope": "139La", "quadrupole_coupling_size_MHz": 17.5, "highest_NQR_line_MHz": 3.5}, "Ag": {"Vzz_1e21_V_per_m2": 3.32, "asymmetry": 0.56}, "Al1": {"Vzz_1e21_V_per_m2": -2.35, "asymmetry": 0.73, "Vzz_axis": "at 38° to its shortest bond (to Ag)", "isotope": "27Al", "quadrupole_coupling_size_MHz": 8.33, "highest_NQR_line_MHz": 2.31}, "Al2": {"Vzz_1e21_V_per_m2": -1.87, "asymmetry": 0.23, "Vzz_axis": "towards a neighbouring Ag", "isotope": "27Al", "quadrupole_coupling_size_MHz": 6.64, "highest_NQR_line_MHz": 1.97}, "Al3": {"Vzz_1e21_V_per_m2": -1.26, "asymmetry": 0.69, "Vzz_axis": "at 52° to its shortest bond (to Ag)", "isotope": "27Al", "quadrupole_coupling_size_MHz": 4.47, "highest_NQR_line_MHz": 1.24}}}, "ground_state": {"method": "r²SCAN", "program": "dft", "energy_above_hull_meV_per_atom": 87, "magnetic_order": "none"}, "notes_on_the_results": {"notes": ["By Löwdin's projections, Al1's p orbital along the axis of Vzz holds 0.90 electrons, and the two across it 0.68 each on average; Al2's p orbital along the axis of Vzz holds 0.85 electrons, and the two across it 0.70 each on average; Al3's p orbital along the axis of Vzz holds 0.80 electrons, and the two across it 0.74 each on average. These counts move charge from anions to cations, so they compare only between sites with like neighbours, and to about 0.03 electron. In our tests such counts followed large changes of a gradient, but not always those of about 10%.", "At La and Ag, a coarser mesh of k-points may change the gradient by up to a quarter, or by 0.04 × 10²¹ V/m² where it is small."]}, "run_times": {"this_property": ["r²SCAN single point with electric field gradients, 2 runs (12 atoms): 13 s (384 k-points) and 23 s (800 k-points) on 16 vCPUs.", "r²SCAN single point (12 atoms, 384 k-points): 11 s on 16 vCPUs (AMD EPYC).", "Together these used 13 vCPU-minutes."]}}